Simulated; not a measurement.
{"formula": "Sr2NdCu2GaO7", "space_group": "Ima2", "property": "relaxed structure and formation energy", "method": {"name": "r²SCAN+U (U = 3 eV on Cu)", "program": "our DFT code", "known_error": "On oxides, oxysalts and halides of mono- and divalent Cu in our tests, each left out of the fit of its elements' energies, it missed measured formation enthalpies by 0.02 eV per atom on average. Its competing phases and elements may have used any of our builds. Put on one zero, their energies agreed within 0.13 meV per atom in nine of ten, but about one magnetic run in fifty ended in another state."}, "notes": ["A learned potential took the relaxation's first steps, and DFT finished it. No distortion of lower symmetry was looked for, except any that an order of spins or orbitals brings, so the crystal may be unstable against one.", "The hull is built from a list of measured and predicted phases of these elements, in the same method. Most of those were relaxed by a learned potential and then loosely by DFT, which in a few left the potential's cell as it was.", "The energies of the metals with a U, and of O₂, F₂ and Cl₂, each have a shift that is fitted to measured formation enthalpies.", "A label such as O1 counts that element's sites, in the structure's order.", "Nd is calculated as trivalent, with its 4f electrons held in the core, so their moment and levels are left out. Its PAW file is pslibrary's, regenerated with an added f projector that was set by agreement with VASP.", "Holding 4f in the core leaves false steps in formation energy from one lanthanide to the next. In our tests against measurement, and relative to La₂O₃, the sesquioxides in plain r²SCAN are bound too weakly by 0.4 eV for each Pr, 0.25 for Nd and 0.1 for Sm, and too strongly by up to 0.1 for Tb to Er and 0.2 for Tm. Gd's and Lu's, with 4f in the valence, are 0.15 and 0.2 too weak on that scale. The steps are smaller in alloys. The energy above the hull mostly cancels these steps. A frozen 4f shell overstates the lanthanides' contraction. In our r²SCAN tests against measured cells, insulators' volumes were typically 2% too large with Pr or Nd and 1 to 2% too small with Dy to Tm, against 0.5% too large with Y, La or Lu.", "In our tests on ten oxides and oxychlorides of divalent Cu, the gap in r²SCAN with a U missed measured ones by 0.4 eV on average, and was from 1.0 too narrow to 0.4 too wide.", "r²SCAN+U can choose the wrong magnetic order, or give one to a crystal that really has none."], "caution": "Some of these results are doubtful; see the notes after them.", "structure": {"cell": {"a": 22.952, "b": 5.552, "c": 5.443}, "sites": [["Sr", "8c", 0.1522, 0.0177, 0], ["Nd", "4a", 0, 0, 0.0037], ["Cu", "8c", 0.0769, 0.501, 0.004], ["Ga", "4b", 0.25, 0.5709, 0.9649], ["O", "4b", 0.25, 0.6248, 0.6206], ["O", "8c", 0.0659, 0.2479, 0.2525], ["O", "8c", 0.0685, 0.7506, 0.7549], ["O", "8c", 0.1773, 0.0475, 0.5293]], "relaxed_in": "r²SCAN+U (U = 3 eV on Cu)", "before_relaxation": {"source": "a calculated one from the Materials Project", "space_group": "Ima2", "cell": {"a": 23.287, "b": 5.589, "c": 5.469}, "sites": [["Sr", "8c", 0.1526, 0.0191, 0], ["Nd", "4a", 0, 0, 0.0012], ["Cu", "8c", 0.0752, 0.5013, 0.002], ["Ga", "4b", 0.25, 0.5708, 0.9679], ["O", "4b", 0.25, 0.6199, 0.6194], ["O", "8c", 0.0653, 0.2482, 0.251], ["O", "8c", 0.0676, 0.7496, 0.7517], ["O", "8c", 0.1775, 0.0468, 0.5341]]}}, "values": {"formation_energy_eV_per_atom": -2.397, "energy_above_hull_meV_per_atom": 0, "band_gap_eV": 1.15, "gap_is_direct": false, "least_direct_gap_eV": 1.68, "density_g_per_cm3": 6.02, "volume_Å3_per_atom": 13.34, "magnetic_order_without_4f_moments": "antiferromagnetic", "kind_of_order_is_decided_in_this_method": true, "net_moment_without_4f_moments_μB_per_formula_unit": 0.0, "dimensions_of_bonding": 3, "is_polar": true, "nearest_neighbours_Å": {"Ga–O": 1.83, "Cu–O": 1.95, "Nd–O": 2.45, "Sr–O": 2.47}, "neighbours": {"Sr": "9 O at 2.47 to 3.19 Å and 3 Cu (1 at 3.19, 1 at 3.21 and 1 at 3.24 Å) [1 more O at 3.75 Å]", "Nd": "8 O at 2.45 to 2.51 Å [NdO₈ cube]", "Cu": "5 O (4 at 1.95 to 1.97 and 1 at 2.32 Å) [CuO₅ square pyramid]", "Ga": "4 O (2 at 1.83, 1 at 1.89 and 1 at 1.90 Å) [GaO₄ tetrahedron, angles 104 to 132°]", "O1": "2 Ga at 1.89 and 1.90 Å (126° apart) and 2 Sr at 2.47 Å", "O2 and O3": "2 Cu at 1.95 to 1.97 Å (165 to 169° apart), 2 Nd at 2.45 to 2.51 Å and 2 Sr at 2.73 to 2.80 Å", "O4": "1 Ga at 1.83 Å, 1 Cu at 2.32 Å and 4 Sr at 2.49 to 3.19 Å"}, "shortest_distances_of_other_pairs_Å": {"Nd–Cu": 3.24, "Sr–Ga": 3.35, "Ga–Ga": 3.37, "Sr–Nd": 3.5, "Cu–Cu": 3.53, "Sr–Sr": 3.75, "Nd–Nd": 3.89, "Cu–Ga": 4.0}, "lowest_mixture_of_other_formulas": [{"formula": "SrCuO2", "space_group": "Cmcm", "share_of_atoms": 0.462, "formation_energy_eV_per_atom": -1.993, "structure_is_from": "the Materials Project"}, {"formula": "Nd3GaO6", "space_group": "Cmc2_1", "share_of_atoms": 0.256, "formation_energy_eV_per_atom": -3.382, "structure_is_from": "the Materials Project"}, {"formula": "Sr3Ga4O9", "space_group": "P-1", "share_of_atoms": 0.205, "formation_energy_eV_per_atom": -2.631, "structure_is_from": "the Materials Project"}, {"formula": "CuO", "space_group": "C2/c", "share_of_atoms": 0.077, "formation_energy_eV_per_atom": -0.813, "structure_is_from": "the Materials Project"}], "energy_above_that_mixture_meV_per_atom": -8}, "notes_on_the_results": {"notes": ["Through its 9 O, Sr shares faces with 4 Sr, 1 Nd and 4 Cu, edges with 2 Ga, and corners with 5 Sr, 4 Nd and 2 Ga. Through its 8 O, Nd shares faces with 2 Sr, edges with 4 Nd and 8 Cu, and corners with 8 Sr. Through its 5 O, Cu shares faces with 4 Sr, edges with 4 Nd, and corners with 4 Cu (Cu–O–Cu 165 to 169°) and 1 Ga. Through its 4 O, Ga shares edges with 4 Sr, and corners with 4 Sr, 2 Cu and 2 Ga (Ga–O–Ga 126°).", "The formation energy is relative to fcc Sr (ferromagnetic in r²SCAN, unlike the real metal; the moments lower that metal by about 8 meV per Sr atom), double hcp Nd, Cu's fitted energy, α-Ga and O₂'s fitted energy.", "No other structure of this formula was found to lie lower.", "The relaxed crystal is itself among the listed phases, one from the Materials Project, and the Materials Project or the COD lists a sample in its space group.", "Occupations of the d shells' natural orbitals, out of 1 for each spin, with U = 3 eV on Cu: Cu, majority 1.00 × 3, 0.98, 0.97 and minority 1.00 × 3, 0.97, 0.42.", "The electrons with a U may settle in several states, and this is the lowest that a search found in this cell.", "The band gap is indirect, from the zone-boundary point k = (0.5, 0.5, 0) to the zone-boundary point k = (0, 0.5, 0.5). The least direct gap lies at the zone-boundary point k = (0, 0.5, 0.5). Here k is in the reciprocal axes of the conventional cell."]}, "run_times": {"relaxation_and_ground_state": ["The learned potential PET-OMat, first guess at the structure, which DFT may not use (26 atoms): 8 s on 4 vCPUs (AMD EPYC).", "Our DFT code, r²SCAN+U single point, 5 runs (26 atoms): from 35 s (24 k-points, spin-polarised, light settings) to 66 s (25 k-points, spin-polarised) on 4 vCPUs (AMD EPYC), summing to 3.9 min.", "Our DFT code, r²SCAN+U single point, 15 runs (spin-polarised): from 26 s (26 atoms, 72 k-points, light settings) to 87 s (26 atoms, 243 k-points) on 16 vCPUs (AMD EPYC), summing to 14 min.", "Our DFT code, r²SCAN+U search for the lowest filling of the orbitals, 2 runs (26 atoms, 9 k-points, spin-polarised, light settings): 32 s to 4.1 min each on 4 vCPUs (AMD EPYC).", "Our DFT code, r²SCAN+U relaxation, 2 runs (26 atoms, spin-polarised, 7 steps): 39 s (25 k-points) and 1.7 min (147 k-points) on 16 vCPUs (AMD EPYC).", "Our DFT code, r²SCAN+U single point with band energies, 3 runs (26 atoms, 147 k-points, spin-polarised): from 69 s (bands at 8 k-points) to 2.0 min (bands at 83 k-points) on 16 vCPUs (AMD EPYC), summing to 4.4 min.", "Together these used 6.2 vCPU-hours."]}}